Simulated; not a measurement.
{"material": "amorphous Hf₀.₉B₀.₁O₁.₉₅ on monolayer MoS₂", "family": "amorphous insulators on monolayer channels", "design": {"channel": "MoS2", "host": "Hf", "guest": "B", "share": 0.1, "nitrogen": 0}, "what": "one periodic stack of amorphous Hf₀.₉B₀.₁O₁.₉₅ and monolayer MoS₂, with two interfaces", "formula": "Hf34Mo12B4H8O78S24", "method": "A stack is periodic, with one perfect trigonal prismatic sheet of 12 formula units between the two faces of a film of the insulator. The film was melted and quenched alone by the learned potential PET-MAD, with every mass set to 25 u, and four hydrogens on each face, which extra anions balance (two H₂O in an oxide). Restraints kept it within 21 Å, the anions apart, and each hydrogen on an anion near its face. That potential, with D3's dispersion, laid the sheet on the film and set the stack's height. Then r²SCAN+rVV10 relaxed its atoms for up to about eight steps at Γ, and r²SCAN at one other k-point lined up the sheet and the film's middle by the potentials at their atoms. The insulator's edges are medians over 6 cells of the glass alone, which PET-MAD quenched and r²SCAN relaxed. They are from PBE0 with 1/ε∞ of exact exchange, in one snapshot of PET-MAD's zero-point and 300 K vibrations. The sheet is cut from the 2H crystal, as r²SCAN+rVV10 relaxes that. Its edges are the free sheet's in HSE06, each moved as spin–orbit coupling moves r²SCAN's. The code is our DFT code, but for the crystal, the spin–orbit shifts and the glass's ε∞, which are VASP's.", "check_against_measurements": {"summary": "This method failed its check, against 20 barriers for holes by photoemission on MoS₂ and WS₂ of one or more layers. A change of insulator was 1.31 eV off (root mean square), where 0.5 was allowed and predicting no change gives 1.28. The values were 1.0 eV off, and the worst, one each of TiO₂ and ZnO, 2.5 eV. Three changes of channel on silica were 0.95 eV off, against 0.57. Six conduction edges by internal photoemission were from 0.4 eV too low to 1.4 eV too high. These figures are from before hydrogen was tethered to the anions in the melt. The channel's gap, which the barrier for electrons subtracts, is unchecked, as are the density, the permittivity and the bonds.", "properties": {}}, "caveats": ["The barriers rest on the dipoles of the film's faces, which the potential and the assumed amount of hydrogen set, and the standard errors leave that out. The potential feels no long-range field, and nothing keeps a film unpolarised. So a stack's barriers are for the film's middle, between faces whose own can differ by 2 eV. An insulator that is grown on a sheet may meet it quite differently, and its screening of the sheet's gap isn't included.", "A stack has a gap if r²SCAN gives it over 0.3 eV at its one k-point. The others are averaged in, and the mean is unsound if they are the majority.", "By our own rule, a cell is partly crystallised if its cations' strongest Bragg peak is over half a perfect crystal's. Glassy ones have 0.15 to 0.4 of it, and some lie between.", "The hybrid's gaps of these glasses can miss those of real films by about 2 eV either way. Silica's is 9.9 eV against a measured 8.9 (Afanas'ev and Stesmans, 2000).", "The quick quench leaves defects in some films, such as molecules of water, or silicon with under four anions."], "against_photoemission": "This very pair wasn't compared. In the check's HfO₂ on multilayer MoS₂, the barrier for holes is 0.19 eV above the median of 2 series of measurements (whose values span 0.2 eV). This design may miss by another amount.", "this_stack": {"electron_barrier_ev": 2.15, "hole_barrier_ev": 2.031, "r2scan_gap_at_one_k_point_ev": 2.11}, "mean_of_all_stacks": {"electron_barrier_ev": 2.226, "hole_barrier_ev": 1.955, "percent_with_a_gap": 100.0}, "partly_crystallised": false, "strongest_bragg_peak_of_the_cations": 0.302, "closest_pair_across_without_hydrogen": {"atoms": "S–O", "angstrom": 2.95}, "hydrogens_on_no_anion": 0, "oxygens_with_two_or_more_hydrogens": 0, "quench_ps": 13.8, "structure_from_learned_potential": {"lattice_angstrom": [[11.0, 0.0, 0.0], [-5.5, 9.526, 0.0], [0.0, 0.0, 24.354]], "sites_fractional": [["Mo", 0.1764, 0.6777, 0.0714], ["S", 0.843, 0.3452, 0.0082], ["S", 0.8432, 0.3452, 0.1354], ["Mo", 0.3426, 0.0109, 0.0711], ["S", 0.0101, 0.6761, 0.0071], ["S", 0.0103, 0.6792, 0.1349], ["Mo", 0.1773, 0.1778, 0.0708], ["S", 0.8431, 0.8439, 0.0062], ["S", 0.8453, 0.8441, 0.133], ["Mo", 0.343, 0.5111, 0.0714], ["S", 0.0111, 0.1784, 0.0076], ["S", 0.01, 0.1764, 0.1345], ["Mo", 0.5097, 0.8443, 0.0717], ["S", 0.1766, 0.5113, 0.0076], ["S", 0.1775, 0.5123, 0.1353], ["Mo", 0.5094, 0.3446, 0.0711], ["S", 0.1775, 0.0117, 0.0066], ["S", 0.1754, 0.0111, 0.1345], ["Mo", 0.6763, 0.6775, 0.0706], ["S", 0.3435, 0.3454, 0.0073], ["S", 0.3425, 0.3444, 0.135], ["Mo", 0.8432, 0.0104, 0.0704], ["S", 0.5087, 0.678, 0.0074], ["S", 0.5104, 0.6779, 0.1353], ["Mo", 0.6767, 0.1775, 0.0717], ["S", 0.3434, 0.8441, 0.0077], ["S", 0.3432, 0.8458, 0.1353], ["Mo", 0.8437, 0.5117, 0.0716], ["S", 0.511, 0.1779, 0.0077], ["S", 0.5089, 0.1781, 0.1351], ["Mo", 0.0109, 0.844, 0.0699], ["S", 0.677, 0.5105, 0.0073], ["S", 0.6763, 0.5117, 0.135], ["Mo", 0.0103, 0.3449, 0.0715], ["S", 0.6752, 0.0107, 0.0076], ["S", 0.6776, 0.0106, 0.1351], ["Hf", 0.054, 0.2014, 0.7455], ["Hf", 0.8568, 0.4888, 0.5064], ["O", 0.0161, 0.3427, 0.2512], ["O", 0.9648, 0.7873, 0.6694], ["O", 0.0944, 0.5287, 0.3453], ["O", 0.1735, 0.5402, 0.4818], ["O", 0.9245, 0.0847, 0.6852], ["O", 0.7016, 0.1513, 0.7538], ["O", 0.0686, 0.2254, 0.4468], ["Hf", 0.6986, 0.0933, 0.4771], ["O", 0.5012, 0.9255, 0.703], ["O", 0.2644, 0.9292, 0.7247], ["O", 0.8908, 0.3774, 0.6861], ["Hf", 0.2782, 0.1668, 0.5772], ["O", 0.4595, 0.3366, 0.5477], ["Hf", 0.2162, 0.0972, 0.3183], ["O", 0.5853, 0.2103, 0.439], ["O", 0.5613, 0.0108, 0.5418], ["O", 0.5647, 0.9468, 0.3237], ["Hf", 0.9477, 0.0447, 0.3917], ["Hf", 0.0589, 0.3434, 0.513], ["O", 0.9437, 0.9147, 0.4547], ["Hf", 0.7532, 0.7085, 0.4463], ["O", 0.8948, 0.6909, 0.5008], ["O", 0.1991, 0.1529, 0.7505], ["O", 0.1324, 0.3911, 0.7051], ["O", 0.4697, 0.332, 0.4103], ["O", 0.8577, 0.298, 0.4906], ["O", 0.6894, 0.9885, 0.6322], ["O", 0.3427, 0.7352, 0.2638], ["Hf", 0.0562, 0.5004, 0.754], ["O", 0.5753, 0.2074, 0.6537], ["O", 0.5103, 0.2551, 0.755], ["O", 0.6254, 0.1833, 0.8621], ["Hf", 0.6412, 0.835, 0.5429], ["O", 0.6655, 0.8711, 0.4615], ["O", 0.3344, 0.8126, 0.6149], ["O", 0.0406, 0.3382, 0.8023], ["O", 0.2201, 0.2954, 0.5329], ["O", 0.0057, 0.9448, 0.3314], ["O", 0.2297, 0.9633, 0.2663], ["O", 0.3562, 0.2879, 0.2943], ["O", 0.0653, 0.0196, 0.5714], ["O", 0.6917, 0.46, 0.455], ["O", 0.1127, 0.7835, 0.5718], ["Hf", 0.4199, 0.5144, 0.5523], ["B", 0.403, 0.551, 0.4185], ["O", 0.7843, 0.1047, 0.3957], ["O", 0.853, 0.2012, 0.9014], ["Hf", 0.9017, 0.0463, 0.6038], ["O", 0.5616, 0.5645, 0.6167], ["O", 0.3772, 0.4831, 0.4702], ["O", 0.0812, 0.1955, 0.3348], ["O", 0.7818, 0.8518, 0.2468], ["Hf", 0.4818, 0.4787, 0.3248], ["Hf", 0.3726, 0.9203, 0.2922], ["O", 0.4199, 0.1886, 0.8802], ["Hf", 0.067, 0.8808, 0.512], ["O", 0.2157, 0.6701, 0.7863], ["Hf", 0.2753, 0.2699, 0.4505], ["Hf", 0.57, 0.8262, 0.3839], ["Hf", 0.6293, 0.1425, 0.3539], ["O", 0.5548, 0.1141, 0.2662], ["O", 0.4057, 0.9974, 0.8282], ["O", 0.4175, 0.0903, 0.351], ["O", 0.9944, 0.2587, 0.5906], ["Hf", 0.1443, 0.3902, 0.3117], ["O", 0.972, 0.5537, 0.4276], ["Hf", 0.375, 0.8593, 0.7709], ["O", 0.9609, 0.6809, 0.2851], ["O", 0.2138, 0.8157, 0.4734], ["Hf", 0.1527, 0.8164, 0.6547], ["Hf", 0.5086, 0.0027, 0.6237], ["Hf", 0.0517, 0.4345, 0.6356], ["O", 0.6714, 0.5559, 0.2973], ["B", 0.4778, 0.1204, 0.8541], ["Hf", 0.5826, 0.3871, 0.618], ["O", 0.8689, 0.0735, 0.7877], ["O", 0.6253, 0.6537, 0.515], ["O", 0.7572, 0.3411, 0.338], ["O", 0.8571, 0.4174, 0.7899], ["O", 0.8154, 0.0456, 0.53], ["O", 0.74, 0.43, 0.571], ["O", 0.7094, 0.7936, 0.7151], ["O", 0.3071, 0.0302, 0.6269], ["Hf", 0.8989, 0.5337, 0.35], ["Hf", 0.8252, 0.764, 0.3062], ["O", 0.1144, 0.6239, 0.6793], ["Hf", 0.759, 0.7004, 0.6613], ["O", 0.2751, 0.0801, 0.498], ["O", 0.5121, 0.6908, 0.311], ["O", 0.3061, 0.4332, 0.3808], ["Hf", 0.3498, 0.0055, 0.4279], ["B", 0.5839, 0.3387, 0.4356], ["O", 0.3765, 0.6683, 0.4117], ["O", 0.2398, 0.5109, 0.5874], ["Hf", 0.707, 0.3287, 0.7266], ["O", 0.328, 0.5085, 0.2706], ["O", 0.3596, 0.2785, 0.6477], ["Hf", 0.2344, 0.6848, 0.5505], ["O", 0.7648, 0.8509, 0.3706], ["O", 0.2635, 0.836, 0.3682], ["O", 0.0202, 0.5121, 0.5611], ["O", 0.7879, 0.8306, 0.5953], ["O", 0.5153, 0.9697, 0.4252], ["Hf", 0.7069, 0.9724, 0.7228], ["O", 0.5525, 0.6102, 0.4015], ["O", 0.7059, 0.4966, 0.6852], ["O", 0.4339, 0.713, 0.5401], ["Hf", 0.1828, 0.6551, 0.4148], ["Hf", 0.3483, 0.145, 0.7096], ["O", 0.2122, 0.0904, 0.4017], ["B", 0.3964, 0.6541, 0.279], ["Hf", 0.8313, 0.2216, 0.8224], ["O", 0.8378, 0.6634, 0.381], ["O", 0.5638, 0.8622, 0.7915], ["H", 0.54, 0.1878, 0.2523], ["H", 0.7782, 0.9295, 0.231], ["H", 0.0557, 0.7535, 0.2758], ["H", 0.0093, 0.3823, 0.217], ["H", 0.3205, 0.1444, 0.874], ["H", 0.9377, 0.2161, 0.9188], ["H", 0.5894, 0.8175, 0.8192], ["H", 0.6528, 0.2399, 0.895]]}, "structure_after_r2scan": {"lattice_angstrom": [[11.0, 0.0, 0.0], [-5.5, 9.526, 0.0], [0.0, 0.0, 24.354]], "sites_fractional": [["Mo", 0.2372, 0.7509, 0.0797], ["S", 0.9031, 0.4179, 0.0158], ["S", 0.9043, 0.4181, 0.1434], ["Mo", 0.4044, 0.0852, 0.0794], ["S", 0.0709, 0.7505, 0.0153], ["S", 0.0711, 0.7522, 0.1438], ["Mo", 0.2384, 0.2516, 0.0784], ["S", 0.9038, 0.9175, 0.0149], ["S", 0.9069, 0.919, 0.143], ["Mo", 0.4036, 0.5841, 0.0793], ["S", 0.0702, 0.2509, 0.0147], ["S", 0.0724, 0.2507, 0.1427], ["Mo", 0.5704, 0.9177, 0.0805], ["S", 0.2373, 0.5847, 0.0151], ["S", 0.2361, 0.583, 0.1431], ["Mo", 0.5716, 0.4188, 0.0794], ["S", 0.2384, 0.0845, 0.0146], ["S", 0.2376, 0.086, 0.1429], ["Mo", 0.738, 0.7518, 0.0798], ["S", 0.4056, 0.4189, 0.0148], ["S", 0.4041, 0.4174, 0.1433], ["Mo", 0.9041, 0.084, 0.0792], ["S", 0.571, 0.7521, 0.0158], ["S", 0.5694, 0.7495, 0.1438], ["Mo", 0.7372, 0.2504, 0.0799], ["S", 0.4046, 0.9178, 0.0158], ["S", 0.4029, 0.9184, 0.1442], ["Mo", 0.9041, 0.5853, 0.0798], ["S", 0.5722, 0.2516, 0.0154], ["S", 0.5707, 0.2523, 0.1436], ["Mo", 0.0717, 0.9184, 0.0788], ["S", 0.7382, 0.5857, 0.0155], ["S", 0.7376, 0.5855, 0.1441], ["Mo", 0.0707, 0.4175, 0.0791], ["S", 0.7355, 0.083, 0.016], ["S", 0.7386, 0.0842, 0.1443], ["Hf", 0.0383, 0.1814, 0.7432], ["Hf", 0.8424, 0.4668, 0.5037], ["O", 0.9793, 0.3192, 0.2566], ["O", 0.9464, 0.7658, 0.6657], ["O", 0.0855, 0.5102, 0.3438], ["O", 0.1574, 0.5209, 0.4786], ["O", 0.9092, 0.0669, 0.6829], ["O", 0.6881, 0.1336, 0.7505], ["O", 0.0485, 0.2, 0.4446], ["Hf", 0.683, 0.0719, 0.4745], ["O", 0.4862, 0.9071, 0.7003], ["O", 0.2484, 0.9076, 0.7224], ["O", 0.8722, 0.3573, 0.682], ["Hf", 0.2586, 0.1427, 0.5756], ["O", 0.4393, 0.3113, 0.5449], ["Hf", 0.1968, 0.081, 0.3155], ["O", 0.5849, 0.1899, 0.4371], ["O", 0.5438, 0.9892, 0.5388], ["O", 0.5487, 0.929, 0.3203], ["Hf", 0.929, 0.0199, 0.389], ["Hf", 0.0447, 0.3242, 0.5097], ["O", 0.924, 0.8871, 0.4506], ["Hf", 0.7353, 0.6809, 0.4414], ["O", 0.8764, 0.6672, 0.498], ["O", 0.1831, 0.1325, 0.746], ["O", 0.1135, 0.3685, 0.7013], ["O", 0.4429, 0.2835, 0.4195], ["O", 0.8447, 0.2774, 0.4875], ["O", 0.6749, 0.972, 0.6301], ["O", 0.3177, 0.7219, 0.2595], ["Hf", 0.0412, 0.4797, 0.7504], ["O", 0.5557, 0.1861, 0.652], ["O", 0.4943, 0.2352, 0.7537], ["O", 0.6121, 0.1476, 0.8603], ["Hf", 0.6239, 0.8097, 0.5382], ["O", 0.6476, 0.849, 0.4572], ["O", 0.3192, 0.7912, 0.6123], ["O", 0.0268, 0.32, 0.7993], ["O", 0.2024, 0.2732, 0.5314], ["O", 0.9889, 0.9216, 0.3281], ["O", 0.2155, 0.9514, 0.2633], ["O", 0.3319, 0.2735, 0.2902], ["O", 0.0457, 0.9976, 0.5687], ["O", 0.6774, 0.4385, 0.4515], ["O", 0.0968, 0.7635, 0.5694], ["Hf", 0.4005, 0.4907, 0.548], ["B", 0.3839, 0.5235, 0.4134], ["O", 0.7681, 0.0815, 0.3927], ["O", 0.85, 0.226, 0.9007], ["Hf", 0.8819, 0.0254, 0.6014], ["O", 0.5443, 0.5428, 0.6119], ["O", 0.3562, 0.4568, 0.4656], ["O", 0.0604, 0.171, 0.3318], ["O", 0.7576, 0.8435, 0.249], ["Hf", 0.4616, 0.4709, 0.3146], ["Hf", 0.3584, 0.9096, 0.289], ["O", 0.4098, 0.1431, 0.8925], ["Hf", 0.0482, 0.8576, 0.5096], ["O", 0.2037, 0.6477, 0.7817], ["Hf", 0.2549, 0.2408, 0.4506], ["Hf", 0.5518, 0.8055, 0.3801], ["Hf", 0.6179, 0.1252, 0.3513], ["O", 0.545, 0.1016, 0.264], ["O", 0.3869, 0.9699, 0.8278], ["O", 0.406, 0.0761, 0.3489], ["O", 0.9745, 0.2366, 0.5868], ["Hf", 0.1257, 0.367, 0.3092], ["O", 0.9595, 0.5394, 0.4242], ["Hf", 0.3602, 0.8387, 0.768], ["O", 0.9456, 0.6575, 0.2801], ["O", 0.1986, 0.7973, 0.4708], ["Hf", 0.1351, 0.7947, 0.6527], ["Hf", 0.4923, 0.9817, 0.6209], ["Hf", 0.0326, 0.4119, 0.6321], ["O", 0.6483, 0.5426, 0.2869], ["B", 0.4638, 0.0845, 0.858], ["Hf", 0.5645, 0.3652, 0.6146], ["O", 0.8535, 0.0546, 0.7864], ["O", 0.6063, 0.6285, 0.5092], ["O", 0.744, 0.3247, 0.3355], ["O", 0.8415, 0.3976, 0.7864], ["O", 0.796, 0.0207, 0.5273], ["O", 0.7183, 0.4006, 0.5661], ["O", 0.6923, 0.7739, 0.7118], ["O", 0.2901, 0.0075, 0.6246], ["Hf", 0.8901, 0.5142, 0.3465], ["Hf", 0.811, 0.7441, 0.3015], ["O", 0.0974, 0.6026, 0.6756], ["Hf", 0.7399, 0.679, 0.6581], ["O", 0.2547, 0.057, 0.496], ["O", 0.4861, 0.6755, 0.3054], ["O", 0.2897, 0.4095, 0.3751], ["Hf", 0.336, 0.9899, 0.425], ["B", 0.5704, 0.3109, 0.4373], ["O", 0.3608, 0.6443, 0.4079], ["O", 0.2204, 0.4876, 0.583], ["Hf", 0.6902, 0.3091, 0.724], ["O", 0.3017, 0.4936, 0.2643], ["O", 0.343, 0.2567, 0.6453], ["Hf", 0.2188, 0.6662, 0.5477], ["O", 0.7454, 0.825, 0.3669], ["O", 0.2495, 0.821, 0.3653], ["O", 0.0041, 0.4938, 0.5581], ["O", 0.7682, 0.8083, 0.5924], ["O", 0.4972, 0.9466, 0.4217], ["Hf", 0.6925, 0.9541, 0.7203], ["O", 0.5323, 0.5797, 0.3947], ["O", 0.6883, 0.4757, 0.6812], ["O", 0.4169, 0.6898, 0.5372], ["Hf", 0.1711, 0.6392, 0.4125], ["Hf", 0.3348, 0.1244, 0.7072], ["O", 0.1897, 0.066, 0.3986], ["B", 0.3687, 0.639, 0.2741], ["Hf", 0.8176, 0.2048, 0.8197], ["O", 0.8146, 0.635, 0.3741], ["O", 0.5504, 0.8453, 0.7895], ["H", 0.5354, 0.1783, 0.2498], ["H", 0.697, 0.8828, 0.2485], ["H", 0.0404, 0.7281, 0.2699], ["H", 0.928, 0.3338, 0.228], ["H", 0.3089, 0.0939, 0.8916], ["H", 0.9389, 0.2615, 0.9188], ["H", 0.5713, 0.7888, 0.8134], ["H", 0.6531, 0.1992, 0.8941]]}, "definitions": "The barrier for holes is the channel's valence edge less the insulator's, and that for electrons is the insulator's conduction edge less the channel's. By our own rule, the glass's valence edge passes over one filled level for every 20 anions, which in oxides usually puts it 0.2 to 0.7 eV under the highest, and with nitrogen can put it further. Its conduction edge passes over up to as many empty levels that are spread over fewer than ten atoms.", "run_times": ["r²SCAN and HSE06 on the channel in our DFT code, 2 runs (3 to 12 atoms): 8 to 30 s each on 16 vCPUs (AMD EPYC, Intel Xeon).", "melt, quench and vibrations of the glass with PET-MAD, 6 runs (103 atoms): 1,745 to 2,161 s each on 4 vCPUs (AMD EPYC).", "r²SCAN relaxation of the glass in our DFT code, 6 runs (103 atoms): 133 to 695 s each on 16 vCPUs (AMD EPYC, Intel Xeon).", "levels of the glass in our DFT code, once with HSE06 and twice with dielectric-dependent PBE0, 6 runs (103 atoms): 471 to 980 s each on 16 vCPUs (AMD EPYC).", "melt and quench of the film with PET-MAD, 16 runs (124 atoms): 748 to 2,413 s each on 4 vCPUs (AMD EPYC, Intel Xeon).", "relaxation of the sheet on the film with PET-MAD and D3, 16 runs (160 atoms): 231 to 644 s each on 4 vCPUs (AMD EPYC, Intel Xeon).", "r²SCAN+rVV10 relaxation of the stack in our DFT code, 15 runs (160 atoms): 90 to 228 s each on 16 vCPUs (AMD EPYC, Intel Xeon).", "r²SCAN+rVV10 relaxation of the stack in our DFT code, with no result as it stopped with an error, 2 runs: 203 s each on 16 vCPUs (Intel Xeon)."]}